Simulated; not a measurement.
{"formula": "CuSb2", "space_group": "P-3m1", "property": "electric field gradients and quadrupole couplings", "method": {"name": "r²SCAN+rVV10", "program": "dft", "known_error": "In our tests on 74 crystals, 83 quadrupole couplings of various elements lay typically 10% from the measured ones, and within 25% four times in five, though small ones can be far off."}, "notes": ["The gradients are for atoms at rest. Vzz is the tensor's principal value of largest size. A coupling is the size of eQVzz/h, for the isotope's tabulated quadrupole moment Q (Stone, IAEA, INDC(NDS)-0833, 2021).", "Spin–orbit coupling is left out, which can move the gradients at and beside Sb. In our tests it moved some heavy elements' by next to nothing, and Bi's in Bi₂Se₃ by over half."], "caution": "Some of these results are doubtful; see the notes after them.", "values": {"sites": {"Cu": {"Vzz_1e21_V_per_m2": 0.78, "asymmetry": 0.0, "Vzz_axis": "along c", "isotope": "63Cu", "quadrupole_coupling_size_MHz": 4.14, "highest_NQR_line_MHz": 2.07}, "Sb": {"Vzz_1e21_V_per_m2": 11.6, "asymmetry": 0.0, "isotope": "121Sb", "quadrupole_coupling_size_MHz": 152, "highest_NQR_line_MHz": 45.6}}}, "structure": {"cell": {"a": 3.986, "c": 4.902}, "sites": [["Cu", "1a", 0, 0, 0], ["Sb", "2d", "1/3", "2/3", 0.2562]], "relaxed_in": "r²SCAN+rVV10", "starting_structure": "a calculated one from the Alexandria database"}, "ground_state": {"method": "r²SCAN+rVV10", "program": "dft", "energy_above_hull_meV_per_atom": 109, "magnetic_order": "none"}, "notes_on_the_results": {"notes": ["By Löwdin's projections, Cu's d orbitals hold 9.67 electrons, and dxy + dx²−y² − (dxz + dyz)/2 − dz² is −0.03, with z along the axis of Vzz. These counts move charge from anions to cations, so they compare only between sites with like neighbours, and to about 0.03 electron. A positive imbalance makes Vzz more positive, but uneven p orbitals, which aren't counted, often outweigh it.", "At Sb, a coarser mesh of k-points may change the gradient by up to a quarter, or by 0.04 × 10²¹ V/m² where it is small.", "The remaining notes are on the crystal's structure and ground state.", "Another structure of this formula, one built by analogy with a form of AuSb₂, in space group Pa-3, lies 19 meV per atom below the crystal."]}, "run_times": {"this_property": ["r²SCAN+rVV10 single point with electric field gradients, 2 runs (3 atoms): 12 s (6,174 k-points) and 33 s (17,664 k-points) on 16 vCPUs (Intel Xeon).", "r²SCAN+rVV10 single point (3 atoms, 3,888 k-points): 50 s on 4 vCPUs (Intel Xeon).", "Together these used 15 vCPU-minutes."]}}